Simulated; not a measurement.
{"title": "Co-reactant's ligand exchange, on hydroxylated monoclinic HfO₂(001), with 7.6 bridging OH per nm²: first AlMe₂(OiPr) monomer binds at O–H and loses Me as CH₄; and in this step H₂O replaces the grafted group's Me with OH, releasing CH₄", "sort": "co-reactant's ligand exchange", "process": "Steps of this sort occur in a co-reactant's half-cycle of atomic layer deposition. These molecules and this surface are one of many combinations that were calculated for comparison, and need not be a working process.", "equation": "O–AlMe(OiPr)* + H₂O → O–Al(OH)(OiPr)* + CH₄", "notation": "A star marks what is bound to the surface. The atoms before a grafted atom count the surface's hydrogens that its ligands have taken, and it may be bonded to more. Me is methyl and OiPr is isopropoxo.", "surface": "hydroxylated monoclinic HfO₂(001), with 7.6 bridging OH per nm², carrying the product of O–H* + AlMe₂(OiPr) → O–AlMe(OiPr)* + CH₄. Its Al atom is bonded to two O and one OH of the face's own", "molecules": ["AlMe₂(OiPr), isopropoxodimethylaluminium (DMAI)", "H₂O, water", "CH₄, methane"], "series": [{"series": "on several surfaces: first AlMe₂(OiPr) monomer binds at X–H and loses Me as CH₄; and in this step H₂O replaces the grafted group's Me with OH, releasing CH₄", "what_changes": "the surface", "here": "hydroxylated monoclinic HfO₂(001), with 7.6 bridging OH per nm²"}, {"series": "on hydroxylated monoclinic HfO₂(001), with 7.6 bridging OH per nm²: first a precursor of Al binds at O–H and loses Me as CH₄; and in this step H₂O replaces the grafted group's Me with OH, releasing CH₄", "what_changes": "the rest of the precursor", "here": "AlMe₂(OiPr) monomer"}], "method": {"slab": "The slab was cut from the bulk crystal, with 4 trilayers, of which the lowest is held. Water was split on it, at places that were sought with the learned potential PET-MAD and ranked in r²SCAN+rVV10. Its back has the same ending, which is held too. The cell has r²SCAN+rVV10's own lattice constants. For this record DFT relaxed all but the 36 held atoms of the slab's 135 (AlHf₃₂C₄H₂₅O₇₃), in a periodic cell of 10.18 by 10.37 Å at 90° (1.06 nm²) that is 27.5 Å high. Any DFT that went into making the slab beforehand, as for its lattice constants, was done in our DFT code, another plane-wave PAW code.", "dft": "Plane-wave PAW DFT in VASP 6.6.1, with a cutoff of 500 eV, the Γ point alone, Gaussian smearing of 0.01 eV and a dipole correction. Each gas is one molecule in a box, at the same cutoff. The PAW datasets are VASP's Al, C_GW_new, H_GW, Hf_sv_GW and O_GW_new, whose projectors are applied in real space on slabs. Structures were converged on r²SCAN+rVV10's own forces, to 0.03 eV/Å unless a doubt says otherwise, by our optimiser, in which a learned potential only chooses the next point. Each energy is then a single point from a fresh start, with its total moment held at a whole number. Where a closed shell on a slab had orbitals that polarise easily, or a narrow gap, a start with opposed moments was tried too, and a triplet if that won, if the gap was narrow or, in r²SCAN+rVV10, if one atom had filled and empty levels close together. A molecule with a small gap was tried at other total moments. Other methods began from r²SCAN+rVV10's moments, and on a slab kept an open shell's total. The lowest state is given, and that search can miss a lower one. The values in HSE06-D3(BJ), rev-vdW-DF2 and RPBE are such single points on r²SCAN+rVV10's structures, and not those methods' own minima or saddles. RPBE has no dispersion term, so can put a state that dispersion binds, as it does a large adsorbed molecule, far too high. Short launches in RPBE start each run, seed its spins, and print the charges of r²SCAN+rVV10's orbitals, which they then hold still. Their energies and forces, of which VASP can warn, aren't used.", "search": "Paths were searched with the potential PET-MAD (PET-MAD-S 1.6, learned from r²SCAN without spin), with D3(BJ) added. From 2 choices of reacting atoms it relaxed 205 poses with the bonds half made, tried to climb from 32 of them to saddles, and drove the bonds from 20 other starts, and found 44 paths, repeats included. The choices were of these sorts: at the grafted Al, with the molecule's hydrogen going straight to the Me; at the grafted Al, with the molecule's proton passed on by an OH bonded to one Al and two Hf. A second learned potential made 143 further searches for saddles and relaxed 200 poses of the adsorbed gas. 5 of the lowest paths were then tried in DFT. The record gives one that runs downhill from the gas if there is one, and otherwise the lowest, preferring those without side reactions. Each saddle has a negative curvature in DFT, and was followed down on both sides. A lower path, or another reaction altogether, may exist. Any barrier between the gas and the path's start wasn't searched for in DFT.", "zero_point_terms": "They are harmonic, from the vibrations of 15 atoms at and around the reacting bonds, with all the others held. Each is for r²SCAN+rVV10's own states, and needn't suit a method whose value is between others. DFT's are from central differences of 0.03 Å, which soften the turning of an X–H, so that a free H₂'s or HF's reads up to about 200i cm⁻¹. "}, "known_errors": ["This sort of step missed our check against measurements. Against 4 measured apparent activation energies, of silanes with silica's OH and of water with Al–CH₃, with zero-point terms added, r²SCAN+rVV10 was off by 0.27 eV on average (31% of their mean size), and too low in 2. On the same structures the error was 0.26 eV (30%) in HSE06-D3(BJ), 0.28 eV (33%) in rev-vdW-DF2, 0.48 eV (56%) in RPBE. Of 5 differences over 0.3 eV between those cases, r²SCAN+rVV10 had the right sign in 3, and was off by 0.45 eV (55%) on average. One reference was measured in supercritical CO₂, and one is our slope through two measured rates. No barrier of a metal precursor, or on a nitride, was checked. As a rough test of energies, one molecule's ligand exchanges in r²SCAN+rVV10 released this share of a whole cycle's measured heat, which includes the film's condensation: 72% for Al₂O₃. These checks, and any counts of repeated searches, are from calculations in our DFT code, another code. On our DFT code's structures for 81 cases, VASP's barriers and energies differed from that code's by a mean 0.016 eV in r²SCAN+rVV10 (1.4% of their mean size), by 0.009 eV or less in HSE06-D3(BJ) and RPBE (under 1%), and by 0.031 eV in rev-vdW-DF2 (3%). In the 38 quickest of 64 cases that were repeated whole, r²SCAN+rVV10's values differed by a median 0.013 eV (1%). But three of those searches ended with another path or site, and had values up to fourfold, or 1.5 eV, apart.", "In 97 random steps of this kind, searched with one potential, a second search with twice the tries found a path more than 0.1 eV lower, or one with no barrier, in 16, where barriers averaged 0.9 eV. Three slower ones hadn't ended, and neither search can find a mechanism that wasn't among its routes.", "In our DFT code, a finer k-mesh moved barriers and reaction energies by under 0.01 eV on average (under 1%), and by 0.17 eV at most.", "Energies are electronic ones, extrapolated to no smearing, with no zero-point, thermal or entropy terms and no spin–orbit coupling. They hold for this slab and coverage, and the slab's size wasn't varied for this case."], "doubts": ["Some of these results are doubtful; see the notes after them."], "reacting_bonds": {"site_and_mechanism": "at the grafted Al, with the molecule's proton passed on by an OH bonded to one Al and two Hf", "bonds_to_form": ["Al120–O136", "H137–O112", "H117–C121"], "bonds_to_break": ["O136–H137", "O112–H117", "Al120–C121"]}, "outcome": "Three saddles were found on the path.", "values": [{"quantity": "barrier", "definition": "The energy of saddle 1 less that of the adsorbed complex. It's the path's largest rise from a minimum to a later saddle. The path itself starts 0.16 eV above the latter, and no barrier between those two was calculated.", "eV": {"r²SCAN+rVV10": 1.13, "HSE06-D3(BJ)": 1.18, "rev-vdW-DF2": 1.11, "RPBE": 1.13}, "agreement": "The slab's 3 methods with dispersion span 0.07 eV, or 6% of r²SCAN+rVV10's value.", "zero_point_term_to_add_eV": {"r²SCAN+rVV10": -0.13}}, {"quantity": "saddle's energy from the gas", "definition": "The energy of saddle 1 less that of the reactants apart. It's negative where the saddle lies below the gas's level.", "eV": {"r²SCAN+rVV10": -0.03, "HSE06-D3(BJ)": 0.16, "rev-vdW-DF2": 0.12, "RPBE": 0.8}, "agreement": "The slab's 3 methods with dispersion lie on both sides of zero, and span 0.19 eV.", "zero_point_term_to_add_eV": {"r²SCAN+rVV10": 0.0}}, {"quantity": "reverse barrier", "definition": "The energy of saddle 1 less that of the path's end. It's the largest such rise on the way back from the path's end.", "eV": {"r²SCAN+rVV10": 1.89, "HSE06-D3(BJ)": 1.95, "rev-vdW-DF2": 1.88, "RPBE": 2.18}, "agreement": "The slab's 3 methods with dispersion span 0.07 eV, or 4% of r²SCAN+rVV10's value.", "zero_point_term_to_add_eV": {"r²SCAN+rVV10": -0.06}}, {"quantity": "adsorption energy", "definition": "The energy of the adsorbed complex less that of the reactants apart. It's negative where the gas binds, before it reacts. Only places near the reacting sites were searched.", "eV": {"r²SCAN+rVV10": -1.16, "HSE06-D3(BJ)": -1.02, "rev-vdW-DF2": -0.98, "RPBE": -0.32}, "agreement": "The slab's 3 methods with dispersion agree on the sign, and span 0.18 eV, or 16% of r²SCAN+rVV10's value. RPBE, without dispersion, has the same sign as r²SCAN+rVV10.", "zero_point_term_to_add_eV": {"r²SCAN+rVV10": 0.13}}, {"quantity": "reaction energy", "definition": "The energy of the products apart less that of the reactants apart. It's negative where the step releases energy. The surface after was relaxed from this path's end, and may not be in its lowest form.", "eV": {"r²SCAN+rVV10": -1.62, "HSE06-D3(BJ)": -1.47, "rev-vdW-DF2": -1.51, "RPBE": -1.53}, "agreement": "The slab's 3 methods with dispersion agree on the sign, and span 0.15 eV, or 9% of r²SCAN+rVV10's value. RPBE, without dispersion, has the same sign as r²SCAN+rVV10.", "zero_point_term_to_add_eV": {"r²SCAN+rVV10": 0.04}}, {"quantity": "reaction energy before anything leaves", "definition": "The energy of the path's end less that of the reactants apart.", "eV": {"r²SCAN+rVV10": -1.91, "HSE06-D3(BJ)": -1.79, "rev-vdW-DF2": -1.76, "RPBE": -1.38}, "agreement": "The slab's 3 methods with dispersion agree on the sign, and span 0.15 eV, or 8% of r²SCAN+rVV10's value. RPBE, without dispersion, has the same sign as r²SCAN+rVV10.", "zero_point_term_to_add_eV": {"r²SCAN+rVV10": 0.06}}, {"quantity": "desorption energy of what leaves", "definition": "The energy of the products apart less that of the path's end. It includes the surface's relaxation afterwards, and no barrier to it was searched for.", "eV": {"r²SCAN+rVV10": 0.29, "HSE06-D3(BJ)": 0.32, "rev-vdW-DF2": 0.25, "RPBE": -0.15}, "agreement": "The slab's 3 methods with dispersion agree on the sign, and span 0.07 eV, or 24% of r²SCAN+rVV10's value. RPBE, without dispersion, has the opposite sign to r²SCAN+rVV10.", "zero_point_term_to_add_eV": {"r²SCAN+rVV10": -0.02}}], "rate_constants": {"about": "log₁₀ of rates in s⁻¹ over one saddle at one site, by harmonic transition-state theory. Each takes its method's energies, and r²SCAN+rVV10's quantum vibrations of the atoms that the zero-point terms cover, with those under 50 cm⁻¹ raised to that. The spread is that of the methods with dispersion. It isn't the whole error, since tunnelling, other paths, anharmonic motion and the other atoms' entropy are left out. None is given where a barrier is too low for the theory, or from a molecule that the method binds by under 3kT. They haven't been checked against measurements, and aren't rates of growth or etching.", "tables": [{"of": "From the gas over saddle 1. It's for a free site and an ideal gas at 1 Torr, and holds while adsorbed molecules mostly desorb again. None is given where they would mostly fill the site.", "rates": [{"celsius": 200, "log10_per_second": {"r²SCAN+rVV10": null, "HSE06-D3(BJ)": 0.9, "rev-vdW-DF2": 1.3, "RPBE": -5.9}}, {"celsius": 300, "log10_per_second": {"r²SCAN+rVV10": 2.9, "HSE06-D3(BJ)": 1.2, "rev-vdW-DF2": 1.5, "RPBE": -4.4}, "spread_in_decades": 1.7}, {"celsius": 400, "log10_per_second": {"r²SCAN+rVV10": 2.9, "HSE06-D3(BJ)": 1.4, "rev-vdW-DF2": 1.7, "RPBE": -3.4}, "spread_in_decades": 1.5}]}, {"of": "From the adsorbed complex over saddle 1. The molecule can desorb instead, so this doesn't rank gases by how readily they react.", "rates": [{"celsius": 100, "log10_per_second": {"r²SCAN+rVV10": -0.4, "HSE06-D3(BJ)": -1.1, "rev-vdW-DF2": -0.1, "RPBE": -0.4}, "spread_in_decades": 1.0}, {"celsius": 200, "log10_per_second": {"r²SCAN+rVV10": 2.6, "HSE06-D3(BJ)": 2.0, "rev-vdW-DF2": 2.8, "RPBE": 2.6}, "spread_in_decades": 0.8}, {"celsius": 300, "log10_per_second": {"r²SCAN+rVV10": 4.5, "HSE06-D3(BJ)": 4.0, "rev-vdW-DF2": 4.6, "RPBE": 4.5}, "spread_in_decades": 0.6}, {"celsius": 400, "log10_per_second": {"r²SCAN+rVV10": 5.8, "HSE06-D3(BJ)": 5.4, "rev-vdW-DF2": 6.0, "RPBE": 5.8}, "spread_in_decades": 0.6}]}, {"of": "Backwards from the path's end over saddle 1. The molecule can desorb instead, so this doesn't rank gases by how readily they react.", "rates": [{"celsius": 100, "log10_per_second": {"r²SCAN+rVV10": -14.0, "HSE06-D3(BJ)": -14.9, "rev-vdW-DF2": -13.9, "RPBE": null}, "spread_in_decades": 1.0}, {"celsius": 200, "log10_per_second": {"r²SCAN+rVV10": -8.9, "HSE06-D3(BJ)": -9.6, "rev-vdW-DF2": -8.8, "RPBE": null}, "spread_in_decades": 0.8}, {"celsius": 300, "log10_per_second": {"r²SCAN+rVV10": -5.6, "HSE06-D3(BJ)": -6.2, "rev-vdW-DF2": -5.5, "RPBE": null}, "spread_in_decades": 0.7}, {"celsius": 400, "log10_per_second": {"r²SCAN+rVV10": -3.2, "HSE06-D3(BJ)": -3.8, "rev-vdW-DF2": -3.2, "RPBE": null}, "spread_in_decades": 0.6}]}]}, "notes": ["Where two minima follow each other on the path, the saddle between them wasn't located. They can differ in conformation or in bonding.", "A separate search over sites and conformers found no product of this equation alone that lies more than 0.05 eV below this path's.", "HSE06-D3(BJ)'s exact exchange is on VASP's coarser grid (PRECFOCK = Fast). "], "states": {"about": "All of these are r²SCAN+rVV10's, unless a key names another method. An atom's number is its place in the cell, and a bonded neighbour is any atom within about 1.3 times the sum of the covalent radii, which at a saddle can be a mere contact. Energies count from the surface before the step, with any arriving gas far away. An imaginary wavenumber is from DFT's curvature along a direction that the optimiser's model gave, so its size is roughly a lower limit. Stiff vibrations are the harmonic ones above 1300 cm⁻¹, of the atoms around the reacting bonds alone. A slab's gap and edges are those of the whole thin slab at its k-points, surface states and underside included, so they aren't the material's own. Where a molecule has no bound empty level, its LUMO is a state of its box. The dipole is the whole cell's, and is positive where its positive end is on top. Bader's charges are from VASP's smooth valence density, in basins that critic2 found, and in tests lay up to 0.23 e from those of our DFT code (about 6% of Si's, and 10% of H's). ", "in_order": [{"state": "the surface before the step", "is": "a minimum", "lengths_Å": {"H117–C121": 2.77, "O112–H117": 0.96, "Al120–C121": 1.97}, "stiff_vibrations_per_cm": [1449, 1461, 2987, 3046, 3111, 3795], "bonded_neighbours_Å": {"O112": "H117 0.96, Al120 2.11, Hf97 2.15, Hf93 2.28", "H117": "O112 0.96", "Al120": "O103 1.83, O108 1.84, O128 1.86, O112 2.11, C121 1.97", "C121": "H124 1.09, H122 1.10, H123 1.10, Al120 1.97"}, "bader_charges_e": {"O112": -1.38, "H117": 0.65, "Al120": 2.44, "C121": -0.59}, "gap_eV": {"r²SCAN+rVV10": 4.25, "HSE06-D3(BJ)": 5.29}, "band_edges_from_the_vacuum_eV": {"r²SCAN+rVV10": {"highest_filled": -6.45, "lowest_empty": -2.2}, "HSE06-D3(BJ)": {"highest_filled": -7.13, "lowest_empty": -1.83}}, "dipole_e_Å": 0.07}, {"state": "the arriving gas", "is": "a molecule of H₂O", "lengths_Å": {"O136–H137": 0.96}, "stiff_vibrations_per_cm": [1629, 3778, 3882], "bonded_neighbours_Å": {"O136": "H137 0.96, H138 0.96", "H137": "O136 0.96"}, "bader_charges_e": {"O136": -1.25, "H137": 0.62}, "homo_lumo_gap_eV": {"r²SCAN+rVV10": 7.19, "HSE06-D3(BJ)": 7.95}}, {"state": "the adsorbed complex", "is": "a minimum off the path, the lowest that was found with the gas whole, which may lie at another site", "energy_eV": -1.16, "lengths_Å": {"O136–H137": 0.99, "O136–Hf97": 2.33, "H138–Hf97": 2.7}, "bonded_neighbours_Å": {"Hf97": "O91 2.03, O108 2.08, O85 2.09, O102 2.11, O112 2.18, O84 2.20, O136 2.33", "O136": "H138 0.97, H137 0.99, Hf97 2.33", "H137": "O136 0.99", "H138": "O136 0.97"}, "bader_charges_e": {"Hf97": 2.66, "O136": -1.32, "H137": 0.68, "H138": 0.67, "sum over the atoms from the gas": 0.02}, "gap_eV": {"r²SCAN+rVV10": 4.25, "HSE06-D3(BJ)": 5.3}, "dipole_e_Å": 0.17, "other_bonds_since_the_reactants": "Hf97–O136 formed"}, {"state": "the path's start", "is": "a minimum", "energy_eV": -0.99, "lengths_Å": {"Al120–O136": 4.27, "H137–O112": 3.51, "H117–C121": 2.75, "O136–H137": 0.99, "O112–H117": 0.96, "Al120–C121": 1.97}, "other_bonds_since_the_reactants": "Hf99–O136 formed"}, {"state": "saddle 1", "is": "a saddle", "energy_eV": -0.03, "lengths_Å": {"Al120–O136": 4.29, "H137–O112": 3.56, "H117–C121": 1.37, "O136–H137": 0.99, "O112–H117": 1.26, "Al120–C121": 2.15}, "angles_deg": {"H137–O136–Al120": 66, "C121–Al120–O136": 70, "O136–H137–O112": 130, "H117–O112–H137": 71, "O112–H117–C121": 163, "Al120–C121–H117": 57}, "imaginary_wavenumber_per_cm": 1141, "bonded_neighbours_Å": {"O112": "Al120 2.00, Hf97 2.09, Hf93 2.21", "H117": "C121 1.37, Al120 1.81", "Al120": "O103 1.77, O108 1.78, O128 1.80, O112 2.00, H117 1.81, C121 2.15", "C121": "H123 1.09, H124 1.09, H122 1.10, H117 1.37, Al120 2.15", "O136": "H138 0.96, H137 0.99, Hf99 2.41", "H137": "O136 0.99"}, "bader_charges_e": {"O112": -1.37, "H117": 0.42, "Al120": 2.47, "C121": -0.61, "O136": -1.31, "H137": 0.68}, "gap_eV": {"r²SCAN+rVV10": 4.76, "HSE06-D3(BJ)": 5.89}, "dipole_e_Å": 0.53, "other_bonds_since_the_reactants": "Hf99–O136 formed"}, {"state": "intermediate 1", "is": "a minimum", "energy_eV": -1.04, "lengths_Å": {"Al120–O136": 4.32, "H137–O112": 3.56, "H117–C121": 1.09, "O136–H137": 0.99, "O112–H117": 2.78, "Al120–C121": 3.96}, "other_bonds_since_the_reactants": "Hf99–O136 formed"}, {"state": "intermediate 2", "is": "a minimum", "energy_eV": -1.04, "lengths_Å": {"Al120–O136": 4.31, "H137–O112": 3.54, "H117–C121": 1.09, "O136–H137": 0.99, "O112–H117": 2.79, "Al120–C121": 3.54}, "other_bonds_since_the_reactants": "Hf99–O136 formed"}, {"state": "saddle 2", "is": "a saddle", "energy_eV": -0.75, "lengths_Å": {"Al120–O136": 3.04, "H137–O112": 2.76, "H117–C121": 1.09, "O136–H137": 0.99, "O112–H117": 2.53, "Al120–C121": 3.69}, "angles_deg": {"H137–O136–Al120": 97, "C121–Al120–O136": 65, "O136–H137–O112": 98, "H117–O112–H137": 67, "O112–H117–C121": 129, "Al120–C121–H117": 64}, "bonded_neighbours_Å": {"O112": "Al120 1.77, Hf97 2.10, Hf93 2.22", "H117": "C121 1.09", "Al120": "O103 1.75, O128 1.76, O112 1.77, O108 1.77", "C121": "H117 1.09, H122 1.09, H124 1.09, H123 1.09", "O136": "H138 0.96, H137 0.99", "H137": "O136 0.99"}, "bader_charges_e": {"O112": -1.43, "H117": 0.08, "Al120": 2.46, "C121": 0.02, "O136": -1.33, "H137": 0.66}, "gap_eV": {"r²SCAN+rVV10": 4.76, "HSE06-D3(BJ)": 5.89}, "dipole_e_Å": 0.44}, {"state": "intermediate 3", "is": "a minimum", "energy_eV": -1.32, "lengths_Å": {"Al120–O136": 1.94, "H137–O112": 2.01, "H117–C121": 1.09, "O136–H137": 0.98, "O112–H117": 2.95, "Al120–C121": 4.03}, "bonded_neighbours_Å": {"O112": "Al120 1.85, Hf97 2.06, Hf93 2.18", "H117": "C121 1.09", "Al120": "O103 1.77, O108 1.78, O128 1.82, O112 1.85, O136 1.94", "C121": "H122 1.09, H123 1.09, H117 1.09, H124 1.09", "O136": "H138 0.97, H137 0.98, Al120 1.94", "H137": "O136 0.98"}, "bader_charges_e": {"O112": -1.42, "H117": 0.02, "Al120": 2.49, "C121": -0.01, "O136": -1.35, "H137": 0.69}, "gap_eV": {"r²SCAN+rVV10": 4.77, "HSE06-D3(BJ)": 5.88}, "dipole_e_Å": 0.65}, {"state": "intermediate 4", "is": "a minimum", "energy_eV": -1.28, "lengths_Å": {"Al120–O136": 1.95, "H137–O112": 1.96, "H117–C121": 1.09, "O136–H137": 0.98, "O112–H117": 3.07, "Al120–C121": 4.11}}, {"state": "saddle 3", "is": "a saddle", "energy_eV": -1.22, "lengths_Å": {"Al120–O136": 1.88, "H137–O112": 1.35, "H117–C121": 1.09, "O136–H137": 1.12, "O112–H117": 3.07, "Al120–C121": 4.11}, "angles_deg": {"H137–O136–Al120": 78, "C121–Al120–O136": 57, "O136–H137–O112": 138, "H117–O112–H137": 60, "O112–H117–C121": 122, "Al120–C121–H117": 71}, "imaginary_wavenumber_per_cm": 635, "bonded_neighbours_Å": {"O112": "Al120 1.97, Hf97 2.08, Hf93 2.21", "H117": "C121 1.09", "Al120": "O103 1.77, O108 1.78, O128 1.80, O136 1.88, O112 1.97, H137 1.98", "C121": "H124 1.09, H122 1.09, H117 1.09, H123 1.09", "O136": "H138 0.96, H137 1.12, Al120 1.88", "H137": "O136 1.12, Al120 1.98"}, "bader_charges_e": {"O112": -1.39, "H117": 0.03, "Al120": 2.49, "C121": -0.05, "O136": -1.42, "H137": 0.65}, "gap_eV": {"r²SCAN+rVV10": 4.77, "HSE06-D3(BJ)": 5.91}, "dipole_e_Å": 0.44}, {"state": "the path's end", "is": "a minimum", "energy_eV": -1.91, "lengths_Å": {"Al120–O136": 1.73, "H137–O112": 0.96, "H117–C121": 1.09, "O136–H137": 2.45, "O112–H117": 3.77, "Al120–C121": 4.25}, "bonded_neighbours_Å": {"O112": "H137 0.96, Al120 2.02, Hf97 2.16, Hf93 2.30", "H117": "C121 1.09", "Al120": "O136 1.73, O103 1.81, O108 1.83, O128 1.86, O112 2.02", "C121": "H122 1.09, H117 1.09, H123 1.09, H124 1.09", "O136": "H138 0.95, Al120 1.73", "H137": "O112 0.96"}, "bader_charges_e": {"O112": -1.39, "H117": 0.0, "Al120": 2.5, "C121": -0.01, "O136": -1.44, "H137": 0.67}, "gap_eV": {"r²SCAN+rVV10": 4.62, "HSE06-D3(BJ)": 5.79}, "dipole_e_Å": 0.14}, {"state": "the surface after the step", "is": "a minimum", "lengths_Å": {"Al120–O136": 1.73, "H137–O112": 0.96, "O136–H137": 2.43}, "stiff_vibrations_per_cm": [3789, 3905], "bonded_neighbours_Å": {"O112": "H137 0.96, Al120 2.01, Hf97 2.16, Hf93 2.29", "Al120": "O136 1.73, O103 1.82, O108 1.83, O128 1.86, O112 2.01", "O136": "H138 0.95, Al120 1.73", "H137": "O112 0.96"}, "bader_charges_e": {"O112": -1.39, "Al120": 2.5, "O136": -1.45, "H137": 0.67}, "gap_eV": {"r²SCAN+rVV10": 4.6, "HSE06-D3(BJ)": 5.77}, "band_edges_from_the_vacuum_eV": {"r²SCAN+rVV10": {"highest_filled": -6.74, "lowest_empty": -2.13}, "HSE06-D3(BJ)": {"highest_filled": -7.52, "lowest_empty": -1.75}}, "dipole_e_Å": 0.11}, {"state": "the leaving gas", "is": "a molecule of CH₄", "lengths_Å": {"H117–C121": 1.09}, "bonded_neighbours_Å": {"H117": "C121 1.09", "C121": "H124 1.09, H122 1.09, H117 1.09, H123 1.09"}, "bader_charges_e": {"H117": 0.01, "C121": 0.01}, "homo_lumo_gap_eV": {"r²SCAN+rVV10": 9.67, "HSE06-D3(BJ)": 10.15}}]}, "structures": {"about": "Positions in Å of the reacting groups and the atoms that hold them, with the vacuum along +z. The slab is periodic in its plane, so two bonded atoms may be printed a cell apart. The minima and saddles are r²SCAN+rVV10's.", "the path's start": "Hf93 6.71 7.95 15.45; Hf97 8.88 10.56 15.71; Hf99 3.73 5.43 15.86; O103 5.59 9.42 16.31; O108 7.43 11.55 16.76; O112 7.97 9.08 16.98; H117 8.44 8.46 17.55; Al120 6.41 10.32 17.66; C121 6.96 9.76 19.47; H122 8.05 9.84 19.57; H123 6.72 8.69 19.62; H124 6.53 10.28 20.33; O128 4.77 11.19 17.82; O136 4.81 6.36 17.79; H137 5.80 6.42 17.68; H138 4.62 6.01 18.67", "saddle 1": "Hf93 6.75 7.95 15.45; Hf97 8.87 10.53 15.72; Hf99 3.73 5.45 15.84; O103 5.51 9.42 16.20; O108 7.42 11.61 16.78; O112 7.90 9.12 16.92; H117 7.60 9.16 18.14; Al120 6.39 10.32 17.44; C121 6.98 9.45 19.32; H122 7.79 8.85 19.74; H123 6.05 8.93 19.57; H124 7.02 10.40 19.86; O128 4.82 11.09 17.88; O136 4.77 6.37 17.82; H137 5.75 6.39 17.71; H138 4.57 5.88 18.62", "saddle 2": "Hf93 6.76 7.95 15.44; Hf97 8.86 10.52 15.75; Hf99 3.74 5.41 15.76; O103 5.53 9.56 15.90; O108 7.42 11.68 16.77; O112 7.77 9.21 16.97; H117 8.40 8.64 19.35; Al120 6.41 10.30 17.23; C121 8.15 9.16 20.27; H122 8.38 8.55 21.14; H123 7.09 9.40 20.27; H124 8.73 10.09 20.33; O128 4.90 10.89 17.92; O136 5.52 7.59 18.27; H137 6.33 7.09 18.01; H138 5.48 7.54 19.23", "saddle 3": "Hf93 6.76 7.94 15.50; Hf97 8.85 10.54 15.74; Hf99 3.74 5.39 15.75; O103 5.50 9.42 16.22; O108 7.39 11.65 16.77; O112 7.88 9.16 16.97; H117 10.01 10.35 18.83; Al120 6.38 10.34 17.44; C121 9.96 11.39 19.16; H122 10.02 11.42 20.25; H123 9.03 11.85 18.84; H124 10.81 11.92 18.73; O128 4.80 11.12 17.85; O136 6.98 9.59 19.05; H137 7.70 9.15 18.30; H138 7.43 10.09 19.74", "the path's end": "Hf93 6.73 7.92 15.50; Hf97 8.86 10.58 15.74; Hf99 3.73 5.38 15.75; O103 5.58 9.42 16.29; O108 7.38 11.58 16.75; O112 7.93 9.13 17.04; H117 10.60 11.27 18.62; Al120 6.41 10.32 17.64; C121 10.00 12.03 19.13; H122 10.25 12.03 20.19; H123 8.93 11.80 19.02; H124 10.24 13.01 18.70; O128 4.77 11.16 17.84; O136 6.89 9.88 19.24; H137 8.33 8.60 17.73; H138 6.38 10.12 20.01"}, "notes_on_the_results": {"doubts": ["In the adsorbed complex, from which the barrier counts, the gas is bonded to Hf97 and not to the reacting site. By the saddle that hold has given way to Hf99–O136, and the value includes that change."]}, "run_times": ["search for the lowest product with the learned potential PET-MAD and D3(BJ), 2 runs (138 to 140 atoms): 386 to 646 s each on 16 vCPUs (AMD EPYC, Intel Xeon).", "first guesses at the step's saddles with the learned potential PET-MAD and D3(BJ), 2 runs (138 to 140 atoms): 496 to 723 s each on 16 vCPUs (AMD EPYC, Intel Xeon).", "relaxations with a learned potential, and not DFT, 3 runs (133 to 138 atoms): 44 to 70 s each on one shared H100.", "checks of the proposed structures with the learned potential PET-MAD and D3(BJ), 3 runs (138 to 140 atoms): 47 to 744 s each on 8 vCPUs (AMD EPYC, Intel Xeon).", "r²SCAN+rVV10 relaxation in VASP, with the learned potential PET-MAD choosing the steps, 15 runs (120 to 138 atoms): 458 to 4,642 s each on 32 vCPUs (AMD EPYC, Intel Xeon).", "r²SCAN+rVV10 single point in VASP, after a rough start in RPBE, 24 runs (120 to 138 atoms): 245 to 606 s each on 32 vCPUs (AMD EPYC, Intel Xeon).", "r²SCAN+rVV10 relaxation of a molecule in VASP, with the learned potential PET-MAD choosing the steps, 4 runs (3 to 20 atoms): 84 to 2,907 s each on 8 vCPUs (AMD EPYC, Intel Xeon).", "r²SCAN+rVV10 single point of a molecule in VASP, after a rough start in RPBE, 4 runs (3 to 20 atoms): 86 to 180 s each on 8 vCPUs (AMD EPYC, Intel Xeon).", "search for the step's paths with the learned potential PET-MAD and D3(BJ) (138 atoms): 9,167 s on 16 vCPUs (AMD EPYC).", "searches for saddles and their ends with a learned potential, and not DFT, 3 runs (138 atoms): 13 to 237 s each on one shared H100.", "turning groups about their bonds, with no energies: 4 s on 4 vCPUs (AMD EPYC).", "r²SCAN+rVV10 search for saddles and their ends in VASP, with the learned potential PET-MAD choosing the steps (138 atoms): 9,026 s on 32 vCPUs (AMD EPYC).", "rev-vdW-DF2 single point of a molecule in VASP, after a rough start in RPBE, 2 runs (3 to 5 atoms): 31 to 45 s each on 8 vCPUs (AMD EPYC).", "RPBE single point of a molecule in VASP, after a rough start in RPBE, 2 runs (3 to 5 atoms): 17 to 27 s each on 8 vCPUs (AMD EPYC).", "HSE06-D3(BJ) single point of a molecule in VASP, after a rough start in RPBE, 2 runs (3 to 5 atoms): 24 to 25 s each on 8 vCPUs (AMD EPYC).", "rev-vdW-DF2 single point in VASP, after a rough start in RPBE, 8 runs (133 to 138 atoms): 255 to 462 s each on 16 vCPUs (AMD EPYC, Intel Xeon).", "RPBE single point in VASP, after a rough start in RPBE, 8 runs (133 to 138 atoms): 201 to 375 s each on 16 vCPUs (AMD EPYC, Intel Xeon).", "HSE06-D3(BJ) single point in VASP, after a rough start in RPBE, 8 runs (133 to 138 atoms): 521 to 2,058 s each on 32 vCPUs (AMD EPYC, Intel Xeon).", "r²SCAN+rVV10 force constants by finite differences in VASP, 8 runs (133 to 138 atoms): 5,781 to 20,090 s each on 32 vCPUs (AMD EPYC, Intel Xeon).", "r²SCAN+rVV10 force constants by finite differences in VASP, 2 runs (3 to 5 atoms): 363 to 713 s each on 8 vCPUs (AMD EPYC)."]}